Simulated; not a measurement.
{"formula": "KCaMnBr6", "space_group": "P-31c", "property": "plasma frequency and Fermi velocity", "method": {"name": "r²SCAN+U+rVV10 (U = 1.7 eV on Mn)", "program": "The DFT code and BoltzTraP2 26.3.1", "known_error": "In our tests on 28 metals, its plasma frequencies missed the measured ones by 13% in the median and were mostly too high, most of all in the magnets Fe and FeSn, at 1.7 and 2.6 times the measured."}, "notes": ["BoltzTraP2 interpolated the bands from 330 irreducible k-points. The sums over the Fermi surface are at 300 K, without spin–orbit coupling. The plasma frequency is Drude's, unscreened. All electrons are taken to have one mean free path λ, which isn't calculated. Correlations that make electrons heavier are left out.", "These figures depend on the U, and this method can leave a real Mott insulator metallic.", "These are the figures of the magnetic order that is given, and can change much with that order.", "The remaining notes are on the crystal's structure and ground state.", "r²SCAN+U+rVV10 can choose the wrong magnetic order, or give one to a crystal that really has none."], "caution": "The crystal's structure or ground state is in some doubt; see the notes after the results.", "structure": {"cell": {"a": 7.124, "c": 13.462}, "sites": [["K", "2b", 0, 0, 0], ["Ca", "2c", "1/3", "2/3", 0.25], ["Mn", "2d", "2/3", "1/3", 0.25], ["Br", "12i", 0.0294, 0.3861, 0.6354]], "relaxed_in": "r²SCAN+U+rVV10 (U = 1.7 eV on Mn)", "starting_structure": "a calculated one from the Alexandria database"}, "values": {"plasma_frequency_eV": 0.44, "rms_fermi_velocity_1e5_m_per_s": 0.43, "resistivity_times_mean_free_path_1e-16_ohm_m2": 117, "lowest_plasma_frequency_eV": 0.28, "highest_plasma_frequency_eV": 0.5, "resistivity_times_mean_free_path_along_best_axis_1e-16_ohm_m2": 92.4, "resistivity_times_mean_free_path_along_worst_axis_1e-16_ohm_m2": 247, "spin_polarisation_of_current_percent": 100}, "ground_state": {"method": "r²SCAN+U+rVV10", "program": "dft", "energy_above_hull_meV_per_atom": 90, "magnetic_order": "ferromagnetic", "kind_of_order_is_decided_in_this_method": false}, "notes_on_the_results": {"notes": ["The plasma frequency is 0.50 eV in the ab plane and 0.28 along c, with a root mean square of 0.44.", "The resistivity times λ is 92.4 × 10⁻¹⁶ Ω m² in the ab plane and 247 along c, with a harmonic mean of 117.", "The mean plasma frequency is 0.44 eV for the majority spin and 0.00 eV for the minority spin, which add in squares. In these sums the two spins have 1.31 and 0.00 states per eV and atom. With one relaxation time, the current's spin polarisation is 100%, in favour of the majority spin.", "The remaining notes are on the crystal's structure and ground state.", "The magnetic order is undecided, since the lowest states are too close to rank with confidence.", "The Mn ions lie on a symmetry axis and, by a rough count from the net moment, may have their d level partly filled. Uniform strains that split it led to no clearly lower state, but no run started from a Jahn–Teller distortion that alternates from ion to ion. So r²SCAN+U+rVV10 could have missed a gap that needs such a distortion, or an order of the orbitals or charges.", "The crystal comes out as a metal with its U, which suits insulators: a U favours moments, and an order of charges or orbitals that would open a gap can be missed."]}, "run_times": {"this_property": ["r²SCAN+U+rVV10 single point with band energies, 7 runs (18 atoms, 196 k-points, spin-polarised): from 44 s (bands at 126 k-points) to 6.5 min (bands at 320 k-points) on 16 vCPUs (Intel Xeon), summing to 18 min.", "BoltzTraP2, band interpolation and Boltzmann transport, 4 runs (18 atoms, 4 bands): from 2 s (330 irreducible k-points) to 4 s (126 irreducible k-points) on 4 vCPUs (AMD EPYC), summing to 12 s.", "Together these used 4.9 vCPU-hours."]}}